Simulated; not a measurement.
{"formula": "In3SnSe4", "space_group": "I4/mmm", "property": "Mössbauer parameters", "of": {"nucleus": "119Sn"}, "method": {"name": "r²SCAN+rVV10", "program": "dft", "known_error": "In our tests its isomer shifts missed 27 measured ones by 0.12 mm/s on average, and its splittings were typically a quarter off, and too large for tin(II)."}, "notes": ["The parameters are for atoms at rest. Velocities are for the γ ray of 23.87 keV. The splitting has the sign of eQVzz, for the excited level's tabulated quadrupole moment Q of −132 mb (Stone, IAEA, INDC(NDS)-0833, 2021).", "The isomer shift is against CaSnO₃ or SnO₂, from the density at the nucleus by a straight line that is fitted to the measured shifts of 27 sites. How well it ranks similar crystals hasn't been tested.", "Spin–orbit coupling is left out, which can move the gradients at and beside In and Sn. In our tests it moved some heavy elements' by next to nothing, and Bi's in Bi₂Se₃ by over half."], "values": {"sites": {"Sn": {"isomer_shift_mm_per_s": 3.6, "quadrupole_splitting_mm_per_s": -0.03}}}, "structure": {"cell": {"a": 5.865, "c": 11.775}, "sites": [["In", "2a", 0, 0, 0], ["In", "4d", 0, 0.5, 0.25], ["Sn", "2b", 0, 0, 0.5], ["Se", "4c", 0, 0.5, 0], ["Se", "4e", 0, 0, 0.2481]], "relaxed_in": "r²SCAN+rVV10", "starting_structure": "a calculated one from the Alexandria database"}, "ground_state": {"method": "r²SCAN+rVV10", "program": "dft", "energy_above_hull_meV_per_atom": 98, "magnetic_order": "none"}, "notes_on_the_results": {"notes": ["At Sn, a coarser mesh of k-points changes the quadrupole splitting by 0.01 mm/s.", "So its gradient, in 10²¹ V/m², isn't given as a value: Vzz = +0.42 along c (towards a neighbouring Se) and η = 0.", "By Löwdin's projections, Sn's valence shell holds 1.83 s and 1.76 p electrons, of which the p orbital along the axis of Vzz holds 0.59 electrons, and the two across it 0.59 each on average. These counts move charge from anions to cations, so they compare only between sites with like neighbours, and to about 0.03 electron. In our tests an imbalance of under 0.2 electron followed the gradient poorly. In a few test crystals an s electron was worth about +3.6 mm/s of shift, and a p electron −0.4."]}, "run_times": {"this_property": ["r²SCAN+rVV10 single point with electric field gradients, 2 runs (8 atoms): 10 s (972 k-points) and 13 s (2,025 k-points) on 16 vCPUs (Intel Xeon).", "r²SCAN+rVV10 single point (8 atoms, 432 k-points): 40 s on 4 vCPUs (Intel Xeon).", "Together these used 8.8 vCPU-minutes."]}}